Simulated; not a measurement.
{"formula": "CuZnSi2O6", "space_group": "C2/c", "property": "phonon spectrum", "method": {"name": "harmonic phonons by finite displacements in r²SCAN", "program": "Our DFT code for the forces and phonopy 4.13 for the interpolation, with our own scripts for the force constants and sums", "known_error": "In our tests of r²SCAN, 11 of 136 crystals with a measured structure had an imaginary mode, and in 7 crystals whose lowest mode was at 20i to 73i cm⁻¹, VASP's lay within 9 cm⁻¹ of it."}, "notes": ["The force constants are from frozen waves at 6 distinct wavevectors, on a superlattice that is at least 10 Å across.", "The LO–TO splitting is from Born charges and ε∞ found by perturbation theory in our DFT code with PBEsol+U, on the crystal as relaxed in PBEsol+U, with a U of 7 eV on Cu, so the longitudinal modes and the highest frequency are less sure than the rest.", "The optical frequencies at Γ are without the shift of the longitudinal modes.", "The zone's boundary is listed only where a wave doubles the cell.", "The dispersion's lines are in the reciprocal axes of the conventional cell, and run from Γ up to the wave that doubles the primitive cell. A point with * is interpolated, which is least sure for the lowest branches, and can make a real mode imaginary. At ζ = 0 the longitudinal modes have their shift for that direction.", "A negative frequency is an imaginary one.", "Wavevectors q are in the reciprocal axes of the conventional cell.", "The remaining notes are on the crystal's structure and ground state.", "r²SCAN can choose the wrong magnetic order, or give one to a crystal that really has none."], "caution": "Some of these results are doubtful; see the notes after them.", "values": {"has_imaginary_modes": true, "most_imaginary_frequency_cm-1": -36, "most_imaginary_at": "q = (1, 0, 0)", "highest_frequency_cm-1": 1129, "optical_frequencies_at_gamma_cm-1": [89, 113, 116, 118, 125, 139, 141, 141, 142, 160, 161, 186, 215, 219, 222, 229, 241, 259, 275, 278, 303, 305, 317, 332, 345, 348, 351, 416, 423, 428, 437, 446, 470, 483, 503, 508, 542, 551, 552, 559, 562, 632, 659, 773, 782, 843, 843, 879, 926, 961, 981, 986, 995, 1017, 1021, 1068, 1070], "highest_longitudinal_frequency_at_gamma_cm-1": 1129, "frequencies_at_zone_boundary_cm-1": {"q = (1, 0, 0)": [-36, 67, 76, 88, 101, 104, 105, 124, 130, 134, 139, 149, 154, 164, 171, 183, 197, 222, 243, 256, 257, 270, 293, 294, 313, 325, 348, 356, 357, 357, 416, 418, 449, 456, 458, 460, 482, 505, 512, 515, 549, 556, 561, 564, 637, 659, 773, 784, 861, 869, 885, 932, 958, 961, 965, 1017, 1020, 1066, 1074, 1096], "q = (1, 0, 1/2)": [33, 33, 103, 103, 112, 112, 116, 116, 149, 149, 164, 164, 179, 179, 204, 204, 228, 228, 254, 254, 282, 282, 287, 287, 310, 310, 317, 317, 371, 371, 394, 394, 446, 446, 472, 472, 485, 485, 518, 518, 548, 548, 582, 582, 680, 680, 714, 714, 872, 872, 891, 891, 957, 957, 989, 989, 1070, 1070, 1085, 1085], "q = (1/2, 1/2, 0)": [58, 63, 70, 83, 94, 117, 126, 130, 130, 143, 144, 152, 160, 161, 180, 190, 202, 215, 233, 240, 259, 273, 299, 304, 305, 323, 324, 347, 364, 369, 410, 420, 442, 450, 458, 462, 483, 508, 520, 526, 542, 553, 563, 567, 635, 664, 778, 780, 851, 854, 911, 938, 944, 972, 996, 1017, 1021, 1024, 1073, 1112], "q = (1/2, 1/2, 1/2)": [66, 67, 93, 96, 122, 123, 130, 136, 146, 148, 150, 171, 172, 186, 196, 205, 217, 240, 248, 263, 270, 273, 287, 302, 304, 307, 317, 322, 370, 372, 388, 400, 431, 452, 465, 465, 473, 512, 519, 533, 546, 547, 576, 584, 686, 690, 702, 710, 867, 871, 891, 895, 952, 966, 985, 992, 1069, 1070, 1087, 1090], "q = (0, 0, 1/2)": [84, 84, 96, 96, 109, 109, 131, 131, 163, 163, 176, 176, 182, 182, 192, 192, 225, 225, 251, 251, 270, 270, 295, 295, 305, 305, 320, 320, 371, 371, 388, 388, 438, 438, 456, 456, 505, 505, 532, 532, 548, 548, 580, 580, 685, 685, 705, 705, 876, 876, 885, 885, 969, 969, 981, 981, 1067, 1067, 1096, 1096]}, "dispersion_cm-1": {"(ζ, 0, 0)": {"ζ = 0": [0, 0, 0, 89, 113, 116, 118, 125, 139, 141, 141, 142, 160, 161, 213, 215, 219, 222, 234, 241, 259, 275, 291, 303, 305, 317, 345, 346, 348, 351, 417, 423, 428, 437, 446, 470, 483, 506, 508, 542, 551, 552, 559, 562, 650, 659, 773, 782, 843, 843, 926, 952, 961, 986, 995, 1017, 1021, 1046, 1068, 1070], "ζ = 1/2*": [39, 58, 88, 93, 101, 111, 111, 128, 129, 134, 146, 150, 152, 167, 167, 202, 202, 218, 238, 248, 250, 273, 290, 305, 323, 324, 328, 346, 352, 370, 407, 427, 435, 444, 453, 477, 484, 497, 506, 539, 545, 553, 561, 563, 641, 663, 774, 783, 851, 854, 905, 950, 957, 973, 977, 1017, 1021, 1064, 1066, 1086], "ζ = 1": [-36, 67, 76, 88, 101, 104, 105, 124, 130, 134, 139, 149, 154, 164, 171, 183, 197, 222, 243, 256, 257, 270, 293, 294, 313, 325, 348, 356, 357, 357, 416, 418, 449, 456, 458, 460, 482, 505, 512, 515, 549, 556, 561, 564, 637, 659, 773, 784, 861, 869, 885, 932, 958, 961, 965, 1017, 1020, 1066, 1074, 1096]}, "(0, ζ, 0)": {"ζ = 0": [0, 0, 0, 89, 113, 116, 118, 125, 139, 141, 142, 154, 161, 170, 186, 219, 222, 229, 241, 246, 259, 275, 278, 303, 305, 318, 332, 345, 351, 357, 422, 423, 428, 437, 446, 483, 494, 503, 508, 542, 551, 559, 562, 565, 632, 659, 776, 782, 843, 861, 879, 926, 961, 981, 986, 1016, 1017, 1021, 1070, 1129], "ζ = 1/2*": [24, 48, 69, 88, 95, 113, 116, 127, 131, 138, 147, 150, 163, 170, 170, 204, 217, 222, 226, 249, 264, 275, 288, 295, 307, 316, 342, 352, 358, 360, 417, 423, 432, 447, 454, 467, 493, 503, 524, 532, 532, 555, 564, 567, 635, 660, 778, 780, 853, 865, 881, 937, 946, 975, 979, 1017, 1021, 1036, 1069, 1121], "ζ = 11/12*": [-36, 68, 78, 88, 102, 104, 106, 125, 129, 134, 139, 149, 154, 165, 171, 183, 199, 222, 243, 255, 259, 270, 293, 295, 312, 325, 348, 356, 357, 357, 416, 418, 447, 457, 458, 460, 483, 505, 512, 515, 548, 555, 561, 564, 637, 659, 773, 784, 861, 869, 885, 933, 955, 963, 966, 1017, 1020, 1066, 1071, 1099], "ζ = 1": [-36, 67, 76, 88, 101, 104, 105, 124, 130, 134, 139, 149, 154, 164, 171, 183, 197, 222, 243, 256, 257, 270, 293, 294, 313, 325, 348, 356, 357, 357, 416, 418, 449, 456, 458, 460, 482, 505, 512, 515, 549, 556, 561, 564, 637, 659, 773, 784, 861, 869, 885, 932, 958, 961, 965, 1017, 1020, 1066, 1074, 1096]}, "(0, 0, ζ)": {"ζ = 0": [0, 0, 0, 89, 113, 117, 118, 125, 139, 141, 141, 142, 160, 161, 186, 215, 219, 222, 230, 241, 259, 275, 279, 303, 305, 317, 333, 345, 348, 351, 417, 423, 428, 441, 446, 470, 483, 508, 532, 542, 551, 552, 562, 605, 633, 659, 773, 782, 843, 843, 896, 926, 961, 983, 986, 995, 1021, 1068, 1070, 1106], "ζ = 1/4*": [58, 61, 88, 99, 111, 127, 129, 134, 148, 151, 158, 168, 171, 180, 195, 199, 211, 215, 224, 253, 260, 268, 274, 287, 309, 314, 323, 327, 352, 376, 414, 424, 426, 439, 453, 472, 500, 501, 520, 533, 544, 555, 566, 597, 646, 669, 737, 757, 855, 864, 889, 913, 968, 969, 986, 987, 1044, 1072, 1077, 1105], "ζ = 1/2": [84, 84, 96, 96, 109, 109, 131, 131, 163, 163, 176, 176, 182, 182, 192, 192, 225, 225, 251, 251, 270, 270, 295, 295, 305, 305, 320, 320, 371, 371, 388, 388, 438, 438, 456, 456, 505, 505, 532, 532, 548, 548, 580, 580, 685, 685, 705, 705, 876, 876, 885, 885, 969, 969, 981, 981, 1067, 1067, 1096, 1096]}}, "density_of_states": {"bin_width_cm-1": 100, "percent_of_modes": [6, 19, 15, 11, 11, 11, 3, 3, 5, 7, 7, 1], "percent_imaginary": 0.1}, "mean_frequency_cm-1": null, "zero_point_energy_meV_per_atom": null, "vibrational_entropy_J_per_K_mol_atoms": null, "isochoric_heat_capacity_J_per_K_mol_atoms": null}, "structure": {"cell": {"a": 9.854, "b": 9.294, "c": 5.238, "beta": 112.39}, "sites": [["Cu", "4e", 0, 0.104, 0.25], ["Zn", "4e", 0, 0.7636, 0.25], ["Si", "8f", 0.1994, 0.414, 0.2422], ["O", "8f", 0.1206, 0.0905, 0.6329], ["O", "8f", 0.1229, 0.2618, 0.1275], ["O", "8f", 0.1485, 0.4718, 0.4854]], "relaxed_in": "r²SCAN", "starting_structure": "a calculated one from the Materials Project"}, "ground_state": {"method": "r²SCAN", "program": "our DFT code", "energy_above_hull_meV_per_atom": 56, "magnetic_order": "antiferromagnetic"}, "notes_on_the_results": {"notes": ["There are imaginary modes at 1 of the 6 wavevectors that were calculated. The lowest calculated mode is 36i cm⁻¹ at the zone-boundary point q = (1, 0, 0). It has 72% of its kinetic energy on O and 21% on Si. O moves furthest. So the crystal would distort at 0 K, unless zero-point motion prevents it. Heat can make such a structure stable, which harmonic phonons can't show.", "The sums over the modes don't count as values, since they need every mode to be real. With every imaginary mode taken as a real one of the same size, the sums over the zone give a mean frequency of 460 cm⁻¹, a zero-point energy of 85.6 meV per atom, and at 298 K an entropy of 17.3 and a heat capacity of 16.8 J/(K·mol of atoms). The lowest gap in the spectrum runs from 614 to 631 cm⁻¹.", "The forces are those of its calculated antiferromagnetic order at 0 K.", "The remaining notes are on the crystal's structure and ground state.", "Another structure of this formula, one from the Materials Project in space group Pbca, lies 6 meV per atom below the crystal.", "Without a U, the gap in r²SCAN of a compound with moments on an open d shell can be several times too narrow."]}, "run_times": {"this_property": ["Our DFT code, r²SCAN single point, 139 runs (spin-polarised): from 14 s (20 atoms, 128 k-points) to 2.1 min (40 atoms, 64 k-points) on 16 vCPUs, summing to 2.3 h.", "Our DFT code, PBEsol+U single point, 4 runs (20 atoms, spin-polarised): from 14 s (24 k-points, light settings) to 27 s (45 k-points) on 4 vCPUs (Intel Xeon), summing to 79 s.", "Our DFT code, PBEsol+U single point (20 atoms, 175 k-points, spin-polarised): 24 s on 16 vCPUs (Intel Xeon).", "Our DFT code, PBEsol+U search for the lowest filling of the orbitals, 2 runs (20 atoms, 12 k-points, spin-polarised, light settings): 12 to 46 s each on 4 vCPUs (Intel Xeon).", "Our DFT code, PBEsol+U relaxation (20 atoms, 45 k-points, spin-polarised, 7 steps): 19 s on 16 vCPUs (Intel Xeon).", "Our DFT code, PBEsol+U single point with band energies, 2 runs (20 atoms, 175 k-points, spin-polarised): 35 s (bands at 32 k-points) and 43 s (bands at 106 k-points) on 16 vCPUs (Intel Xeon).", "Our DFT code, PBEsol+U DFPT permittivity and Born charges with their ground state (20 atoms, 75 k-points, further k-points of its own for the field's response, spin-polarised): 82 s on 16 vCPUs (Intel Xeon).", "phonopy, phonon spectrum and thermal properties from given force constants (20 atoms): 7 s on 4 vCPUs (AMD EPYC).", "phonopy, phonon density of states from given force constants (20 atoms): 4 s on 4 vCPUs (AMD EPYC).", "phonopy, phonon dispersion from given force constants (20 atoms): 2 s on 4 vCPUs (AMD EPYC).", "Together these used 39 vCPU-hours."]}}